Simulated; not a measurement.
{"formula": "Sr3Ga4Sn4", "space_group": "Immm", "property": "relaxed structure and formation energy", "method": {"name": "r²SCAN", "program": "dft", "known_error": "On alloys and other crystals with few anions or none in our tests, it missed measured formation enthalpies by 0.05 eV per atom and volumes by 1.5% on average. Its competing phases and elements may have used any of our builds. Put on one zero, their energies agreed within 0.13 meV per atom in nine of ten, but about one magnetic run in fifty ended in another state."}, "notes": ["A learned potential took the relaxation's first steps, and DFT finished it. No distortion of lower symmetry was looked for, except any that an order of spins or orbitals brings, so the crystal may be unstable against one.", "The values with spin–orbit coupling rest on a further run, with no atom moved. All the others leave it out.", "The hull is built from a list of measured and predicted phases of these elements, in the same method. Most of those were relaxed by a learned potential and then loosely by DFT, which in a few left the potential's cell as it was.", "The states at the Fermi level are averaged over about 0.1 eV.", "A label such as Sr1 counts that element's sites, in the structure's order.", "The formation energy is relative to fcc Sr (ferromagnetic in r²SCAN, unlike the real metal; the moments lower that metal by about 8 meV per Sr atom), α-Ga and grey Sn.", "Our list of phases has no other structure of this formula, so none was compared.", "r²SCAN puts grey tin, the reference for Sn, about 0.1 eV per atom too far below white tin, the metal (against the real difference in Mehl et al., arXiv:2010.07168). So a metal's formation energy can be about 0.1 eV too high for each Sn atom, as our fit to measured intermetallics also finds, with a wide scatter. That changes its energy above the hull only where elemental Sn is a competing phase."], "structure": {"cell": {"a": 4.647, "b": 5.064, "c": 26.09}, "sites": [["Sr", "2a", 0, 0, 0], ["Sr", "4j", 0.5, 0, 0.1429], ["Ga", "4i", 0, 0, 0.454], ["Ga", "4j", 0.5, 0, 0.3026], ["Sn", "4i", 0, 0, 0.2474], ["Sn", "4j", 0.5, 0, 0.4039]], "relaxed_in": "r²SCAN", "before_relaxation": {"source": "a calculated one from the Alexandria database", "space_group": "Immm", "cell": {"a": 4.639, "b": 5.067, "c": 26.835}, "sites": [["Sr", "2a", 0, 0, 0], ["Sr", "4j", 0.5, 0, 0.1417], ["Ga", "4i", 0, 0, 0.4547], ["Ga", "4j", 0.5, 0, 0.3043], ["Sn", "4i", 0, 0, 0.2462], ["Sn", "4j", 0.5, 0, 0.4045]]}}, "values": {"formation_energy_eV_per_atom": -0.46, "energy_above_hull_meV_per_atom": 87, "cohesive_energy_eV_per_atom": 3.17, "band_gap_eV": 0.0, "states_at_fermi_level_per_eV_per_atom": 0.32, "unenhanced_sommerfeld_coefficient_mJ_per_K2_per_mol_of_atoms": 0.76, "density_g_per_cm3": 5.5, "volume_Å3_per_atom": 27.91, "magnetic_order": "none", "formation_energy_with_spin_orbit_eV_per_atom": -0.46, "band_gap_with_spin_orbit_eV": 0.0, "states_at_fermi_level_with_spin_orbit_per_eV_per_atom": 0.32, "dimensions_of_bonding": 3, "is_polar": false, "nearest_neighbours_Å": {"Ga–Ga": 2.4, "Ga–Sn": 2.64, "Sr–Sn": 3.56, "Sr–Ga": 3.58}, "neighbours": {"Sr1": "4 Sn at 3.56 Å, 8 Ga at 3.64 Å and 4 Sr at 4.39 Å", "Sr2": "7 Ga (2 at 3.58, 4 at 3.72 and 1 at 4.17 Å), 8 Sn (2 at 3.58, 4 at 3.65 and 2 at 3.82 Å) and 2 Sr at 4.39 Å", "Ga1": "1 Ga at 2.40 Å, 2 Sn at 2.67 Å and 6 Sr (2 at 3.58 and 4 at 3.64 Å)", "Ga2": "5 Sn (1 at 2.64, 2 at 2.73 and 2 at 2.85 Å) and 4 Sr at 3.72 Å", "Sn1": "4 Ga (2 at 2.73 and 2 at 2.85 Å), 4 Sn at 3.44 Å and 4 Sr (2 at 3.58 and 2 at 3.82 Å) [distorted cuboctahedron]", "Sn2": "3 Ga (1 at 2.64 and 2 at 2.67 Å) and 6 Sr (2 at 3.56 and 4 at 3.65 Å)"}, "lowest_mixture_of_other_formulas": [{"formula": "SrSn2", "space_group": "P6_3mc", "share_of_atoms": 0.545, "formation_energy_eV_per_atom": -0.604, "structure_is_by_analogy": true}, {"formula": "SrGa4", "space_group": "I4/mmm", "share_of_atoms": 0.455, "formation_energy_eV_per_atom": -0.479, "structure_is_from": "the Materials Project"}], "energy_above_that_mixture_meV_per_atom": 87}, "notes_on_the_results": {"notes": ["No moments survive from a start with parallel spins."]}, "run_times": {"relaxation_and_ground_state": ["The learned potential PET-MAD, first guess at the structure, which DFT may not use (11 atoms): 12 s on 4 vCPUs (AMD EPYC).", "r²SCAN single point, 4 runs (11 atoms): from 10 s (100 k-points, light settings) to 26 s (288 k-points) on 4 vCPUs (AMD EPYC), summing to 71 s.", "r²SCAN relaxation, 2 runs (11 atoms): 18 s (128 k-points, 9 steps) and 20 s (288 k-points, 5 steps) on 16 vCPUs (AMD EPYC).", "r²SCAN single point with band energies (11 atoms, 144 k-points, bands at 156 k-points): 21 s on 16 vCPUs (AMD EPYC).", "r²SCAN single point with density of states (11 atoms, 144 k-points, 1,152-point k-mesh for the density of states): 16 s on 16 vCPUs (AMD EPYC).", "r²SCAN+SOC single point with density of states (11 atoms, 144 k-points, 1,152-point k-mesh for the density of states): 53 s on 16 vCPUs (AMD EPYC).", "Together these used 40 vCPU-minutes."]}}